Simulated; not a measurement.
{"formula": "Fe3GaSn2", "space_group": "P6/mmm", "property": "magnetocrystalline anisotropy and orbital moments", "method": {"name": "r²SCAN with spin–orbit coupling, in the projected form, by second variation, summed by tetrahedra, without the spins' canting", "program": "dft", "known_error": "On 20 ferromagnetic metals in our tests, given their measured structures and orders, it had the measured easy direction for 16 and the anisotropy constant within a factor of two for 10, but another order can reverse its sign. r²SCAN has no unique form for spins that can tilt. On 60 random magnets with small cells, in the DFT code but with smearing, older PAW data and coarser k-meshes, the spin–orbit part in its multicollinear form, which we trust less, differed from the projected form's by a median of 21%, and had the other sign for 6."}, "notes": ["The anisotropy is for 0 K, and includes the dipolar energy. We haven't tested the orbital moments against measurements.", "The remaining notes are on the crystal's structure and ground state.", "r²SCAN puts the magnetic metals Cr, Fe and Co too low in energy beside many of their compounds, so one that has been made can seem unstable, most of all where that element is among its competing phases. r²SCAN puts grey tin, the reference for Sn, about 0.1 eV per atom too far below white tin, the metal (against the real difference in Mehl et al., arXiv:2010.07168). So a metal's formation energy can be about 0.1 eV too high for each Sn atom, as our fit to measured intermetallics also finds, with a wide scatter. That changes its energy above the hull only where elemental Sn is a competing phase.", "r²SCAN can give a metal moments that are too large, or that the real one lacks, and can choose the wrong order."], "caution": "Some of these results are doubtful; see the notes after them.", "structure": {"cell": {"a": 5.132, "c": 4.511}, "sites": [["Fe", "3f", 0.5, 0, 0], ["Ga", "1a", 0, 0, 0], ["Sn", "2d", "1/3", "2/3", 0.5]], "relaxed_in": "r²SCAN", "starting_structure": "a calculated one, made by putting other elements into a structure from the Materials Project or the Crystallography Open Database and relaxing it with the learned potential PET-OMat"}, "values": {"anisotropy_constant_MJ_per_m3": -0.44, "anisotropy_energy_meV_per_magnetic_atom": -0.095, "easy_plane_at_right_angles_to": "c", "direction_is_clear_of_the_k_point_error": true, "orbital_moments_μB": {"spins along c": {"Fe": 0.066, "Ga": -0.001}, "spins along a": {"Fe": 0.07, "Ga": -0.003}}}, "ground_state": {"method": "r²SCAN", "program": "dft", "energy_above_hull_meV_per_atom": 86, "magnetic_order": "antiferromagnetic"}, "notes_on_the_results": {"notes": ["In the calculated order, spins are parallel out to 4.44 Å, and opposed in all of the Fe–Fe pairs at 4.51 Å and in none at 5.13 Å. The real crystal's pattern can be another.", "Spin–orbit coupling is added to the collinear state by second variation. In r²SCAN the spin moments within atomic spheres are Fe ±2.47, Ga ±0.15 μB.", "The spins lie in the plane at right angles to c. Along c they cost 0.095 meV per magnetic atom more, so K = −0.44 MJ/m³, to within about 0.04 from the k-points and how they are summed.", "In meV per magnetic atom, the energy along a less that along c is made of +0.008 from spin–orbit coupling in second variation with smearing, −0.007 from removing the smearing and −0.096 from the dipolar fields between the atoms (without a sample's shape). Half the change in each element's spin–orbit energy is Fe +0.183, Ga −0.019, Sn −0.157. That splits what two elements cause together equally between them, and would add up to the first part if second order were exact. The shares leave out what removing the smearing adds, so they are at best a rough guide to which element causes the anisotropy.", "Orbital moments are means over a site's atoms, projected on orthogonalised (Löwdin) atomic orbitals, in second variation, and positive where parallel to the atom's spin.", "The elements' parts nearly cancel, so second variation may be far off a self-consistent result.", "The dipolar part is summed over the spin density of the run without spin–orbit coupling. It leaves out each atom's field on itself, taking an atom to be all the points that lie nearest to it. With touching spheres as the atoms, it would be −0.095 meV per magnetic atom, in place of −0.096.", "In its projected form, r²SCAN sees the spin density only along the direction that is being tested, so a tilt of the spins away from that direction has no exchange field. Symmetry lets the spins cant when they lie along some of these directions. The projected form leaves out the energy of that canting, which can exceed the whole anisotropy, and reverse its sign.", "The finest k-mesh has 2,048 points. The directions' energies are summed on it by tetrahedra, which have no smearing but converge more slowly with the k-mesh. The density, the spin and orbital moments and the elements' shares have a Gaussian smearing of 0.1 eV. The PAW data and the cutoff, of 561 eV, are the defaults of the DFT code."]}, "run_times": {"this_property": ["r²SCAN single point (12 atoms, 256 k-points, spin-polarised): 32 s on 4 vCPUs (Intel Xeon).", "NumPy and SciPy, dipolar sum over the spin density: 10 s on 4 vCPUs (Intel Xeon).", "r²SCAN single point with force-theorem magnetic anisotropy, continued from the converged state (12 atoms, 256 k-points, 2,048-point k-mesh for the non-self-consistent bands, spin-polarised): 7.5 min on 4 vCPUs (Intel Xeon).", "Together these used 33 vCPU-minutes."]}}